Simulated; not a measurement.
{"formula": "V3Mo2Rh", "space_group": "P4/mmm", "property": "electric field gradients and quadrupole couplings", "method": {"name": "r²SCAN", "program": "dft", "known_error": "In our tests on 74 crystals, 83 quadrupole couplings of various elements lay typically 10% from the measured ones, and within 25% four times in five, though small ones can be far off."}, "notes": ["The gradients are for atoms at rest. Vzz is the tensor's principal value of largest size. A coupling is the size of eQVzz/h, for the isotope's tabulated quadrupole moment Q (Stone, IAEA, INDC(NDS)-0833, 2021). A site's number counts its element's sites in the structure's order."], "caution": "Some of these results are doubtful; see the notes after them.", "structure": {"cell": {"a": 3.045, "c": 9.112}, "sites": [["V", "1a", 0, 0, 0], ["V", "2g", 0, 0, 0.3279], ["Mo", "2h", 0.5, 0.5, 0.1699], ["Rh", "1d", 0.5, 0.5, 0.5]], "relaxed_in": "r²SCAN", "starting_structure": "a calculated one from the Alexandria database"}, "values": {"sites": {"V1": {"Vzz_1e21_V_per_m2": -0.24, "asymmetry": 0.0, "Vzz_axis": "along c", "isotope": "51V", "quadrupole_coupling_size_MHz": 0.305, "highest_NQR_line_MHz": 0.065}, "V2": {"Vzz_1e21_V_per_m2": 0.33, "asymmetry": 0.0, "Vzz_axis": "along c", "isotope": "51V", "quadrupole_coupling_size_MHz": 0.416, "highest_NQR_line_MHz": 0.089}, "Mo": {"Vzz_1e21_V_per_m2": 3.78, "asymmetry": 0.0, "isotope": "95Mo", "quadrupole_coupling_size_MHz": 2.01, "highest_NQR_line_MHz": 0.603}, "Rh": {"Vzz_1e21_V_per_m2": -7.53, "asymmetry": 0.0}}}, "ground_state": {"method": "r²SCAN", "program": "dft", "energy_above_hull_meV_per_atom": 41, "magnetic_order": "none"}, "notes_on_the_results": {"notes": ["By Löwdin's projections, V1's d orbitals hold 3.89 electrons, and dxy + dx²−y² − (dxz + dyz)/2 − dz² is +0.02, with z along the axis of Vzz; V2's d orbitals hold 3.84 electrons, and dxy + dx²−y² − (dxz + dyz)/2 − dz² is +0.04, with z along the axis of Vzz. These counts move charge from anions to cations, so they compare only between sites with like neighbours, and to about 0.03 electron. A positive imbalance makes Vzz more positive, but uneven p orbitals, which aren't counted, often outweigh it.", "At Mo and Rh, a coarser mesh of k-points may change the gradient by up to a quarter, or by 0.04 × 10²¹ V/m² where it is small."]}, "run_times": {"this_property": ["r²SCAN single point with electric field gradients (6 atoms, 4,704 k-points): 11 s on 16 vCPUs (AMD EPYC).", "r²SCAN single point with electric field gradients (6 atoms, 2,250 k-points): 19 s on 4 vCPUs (AMD EPYC).", "r²SCAN single point (6 atoms, 1,014 k-points): 15 s on 4 vCPUs (AMD EPYC).", "Together these used 5.2 vCPU-minutes."]}}